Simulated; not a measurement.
{"formula": "YIr", "space_group": "Pm-3m", "property": "relaxed structure and ground state", "method": {"name": "BLYP", "program": "dft", "in_general": "The crystal is relaxed with density functional theory in a plane-wave PAW code, using BLYP, a GGA functional, with spin. DFT starts from a learned potential's guess (PET-MAD or PET-OMat) where that lies near the starting structure, and from the starting structure too where the guess goes far. A few collinear magnetic orders are tried wherever a moment survives, and the relaxation keeps the starting symmetry unless such an order lowers it. All this is at 0 K, for perfectly ordered crystals, without zero-point energy, spin–orbit coupling, a Hubbard U or long-range dispersion forces."}, "structure": {"cell": {"a": 3.484}, "sites": [["Y", "1a", 0, 0, 0], ["Ir", "1b", 0.5, 0.5, 0.5]], "relaxed_in": "BLYP", "starting_structure": "a measured one from the Crystallography Open Database", "before_relaxation": {"space_group": "Pm-3m", "cell": {"a": 3.4}, "sites": [["Y", "1a", 0, 0, 0], ["Ir", "1b", 0.5, 0.5, 0.5]]}}, "values": {"volume_Å3_per_atom": 21.15, "density_g_per_cm3": 11.04, "formation_energy_eV_per_atom": -1.001, "band_gap_eV": 0.0, "magnetic_order": "none"}, "measured": ["Measured at an unlisted temperature: a = 3.400 Å (Zeitschrift für Metallkunde 80, 192, 1989; COD 1523282). The relaxed volume is 7.6% larger."], "notes_on_the_results": {"notes": ["Relaxed YIr: space group Pm-3m, 2 atoms in the primitive cell, 21.15 Å³ per atom, 11.04 g/cm³", "Neighbours: Y has 8 Ir at 3.02 Å and 6 Y at 3.48 Å. Ir has 8 Y at 3.02 Å and 6 Ir at 3.48 Å.", "Formation energy: −1.001 eV per atom, from hcp Y (space group P6_3/mmc) and fcc Ir (space group Fm-3m).", "Magnetism: no moments. No lower state came from starting with parallel or opposed spins. The first, coarse run had moments, which died in the relaxation.", "Band gap (BLYP): none, so it is a metal. The density of states at the Fermi level, averaged over about 0.1 eV, is 0.50 per eV per atom."]}, "run_times": {"this_calculation": ["BLYP single point, 10 runs: from 3 s (2 atoms, 1,372 k-points, light settings) to 9 s (4 atoms, 864 k-points, spin-polarised, light settings) on 4 vCPUs (Intel Xeon), summing to 52 s.", "BLYP relaxation, 3 runs (2 atoms): from 7 s (5,324 k-points, 4 steps) to 14 s (2,916 k-points, spin-polarised, 5 steps) on 4 vCPUs (Intel Xeon), summing to 34 s.", "BLYP single point with band energies (2 atoms, 11×11×11 k-mesh, bands at 176 k-points): 8 s on 4 vCPUs (Intel Xeon).", "Together these used 6.3 vCPU-minutes."]}}